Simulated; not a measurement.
{"formula": "Ag2BeSnSe4", "space_group": "I-42m", "property": "point defect", "of": {"defect": "Ag vacancy"}, "method": {"name": "DD-RSH-CAM supercell at one k-point, with the atoms held where r²SCAN+rVV10 left them after a search in PBEsol, and corrected for its size", "program": "VASP 6.6.1, with our DFT code for the band gap and the permittivities, and pydefect 0.10.1 for the correction"}, "notes": ["Those differ slightly, which adds to the error of any difference between the runs, and can by itself fail a check.", "A shallow level's depth isn't the hybrid's own, since the model takes its mass and permittivity from the study in r²SCAN.", "The remaining notes are on the crystal's structure and ground state.", "The ground state's two gaps alone don't show whether spin–orbit coupling has inverted the bands.", "r²SCAN+rVV10 puts Cu's and Ag's filled d levels too high, so such a compound's gap is typically 0.6 to 1.1 eV too narrow, and can close."], "caution": "Some of these results are doubtful; see the notes after them.", "structure": {"cell": {"a": 5.52, "c": 12.643}, "sites": [["Ag", "4d", 0, 0.5, 0.25], ["Be", "2a", 0, 0, 0], ["Sn", "2b", 0, 0, 0.5], ["Se", "8i", 0.2254, 0.2254, 0.1116]], "relaxed_in": "r²SCAN+rVV10", "starting_structure": "a calculated one, made by putting other elements into a structure from the Materials Project or the Crystallography Open Database and relaxing it with the learned potential PET-OMat"}, "values": {"host_band_gap_eV": 0.9, "stable_charges": [0, -1], "transition_levels": [{"charges": "0/-1", "above_valence_band_eV": 0.05, "below_conduction_band_eV": 0.85, "kind": "shallow acceptor"}]}, "ground_state": {"method": "r²SCAN+rVV10", "program": "our DFT code", "energy_above_hull_meV_per_atom": 54, "magnetic_order": "none"}, "notes_on_the_results": {"notes": ["Charges from +1 to −1 were calculated, in a supercell of 48 atoms whose images lie 10.8 Å apart. There, at one mean-value k-point, away from Γ, VASP relaxed six defect structures with PBEsol, and then, with r²SCAN+rVV10, the best at each charge that the defect held. A relaxation stops, often at its first step in the second functional, once it is predicted to gain under 4 meV more in the first or 8 meV in the second, and that gain is counted. One that runs out of steps may have up to 50 meV left. The size correction (after Kumagai and Oba) uses a static permittivity of 9.5 to 12.0 by axis, from our DFT code's perturbation theory with r²SCAN. That functional gives this crystal a direct gap of only 0.19 eV, so the permittivity is a rough one, from a coarse k-mesh that avoids the points of high symmetry.", "VASP then ran DD-RSH-CAM on two of the defect's structures and on the perfect cell, with the atoms held. Those are the states that were stable in r²SCAN or might become so, and the hybrid hasn't tested any other charge. The valence-band top is the perfect cell's highest level, moved by r²SCAN's step from its k-point to the true top, and the gap of 0.9 eV is DD-RSH-CAM's by our DFT code. These values leave out spin–orbit coupling, which narrows the ground state's gap by 0.06 eV. DD-RSH-CAM's share of exact exchange falls from 100% at short range to 10% at long range, which is the inverse of the crystal's electronic permittivity, and is half way between at 0.4 Å.", "As the Fermi level rises through the gap, the defect's charge goes from 0 to −1. (0/−1) is shallow: no deeper state of its hole was found, and a hydrogen-like model with a calculated band mass of 0.46 free-electron masses binds it by roughly 0.05 eV. No positive state was found to be stable in the gap.", "Counting from the valence-band top, the study from r²SCAN+rVV10's energies, in HSE06's gap of 0.7 eV, has (0/−1) shallow, about 0.05 eV from the valence-band top by a hydrogen-like model.", "At a charge of −1, its 4 nearest Se (at first 2.63 Å away) move about 0.2 Å inwards.", "In DD-RSH-CAM some of the charge is in a band at a charge of 0, so that state is left out.", "These further numbers aren't settled. A state at a charge of 0 isn't counted, since some of the charge is in a band. If it is counted, then by DD-RSH-CAM's own states, at 0 and −1, (0/−1) lies 0.26 eV above the valence-band top. The energy of so spread a hole depends on the cell. At its one k-point, the perfect crystal's highest filled level lies 0.08 eV below the valence-band top, and the hole gains up to 0.18 eV by exchange with itself."], "on_the_method": {"known_error": "This sort of defect wasn't checked systematically, but donors' levels deeper than 0.1 eV were 0.4 eV from measured ones on average, and anion vacancies' 0.2 eV."}}, "run_times": {"this_property": ["Our DFT code, r²SCAN DFPT permittivity and Born charges with their ground state (8 atoms, 200 k-points, 600-point k-mesh for the density and further k-points of its own for the field's response): 4.6 min on 4 vCPUs (Intel Xeon Platinum 8375C).", "Our DFT code, RPA@r²SCAN dielectric matrix at one q-point with its ground state (8 atoms, 4 k-points, 804 empty bands, 150 eV screening cutoff): 25 s on 16 vCPUs (Intel Xeon).", "Our DFT code, DD-RSH-CAM single point, 2 runs (8 atoms, 75 k-points): 47 to 83 s each on 16 vCPUs (AMD EPYC).", "Our DFT code, DD-RSH-CAM's screened stand-in single point with band energies, 2 runs (8 atoms, 75 k-points): 35 s (bands at 3 k-points) and 55 s (bands at 1 k-point) on 16 vCPUs.", "Our DFT code, r²SCAN single point, 2 runs (8 atoms): 7 s (75 k-points) and 14 s (200 k-points) on 4 vCPUs (AMD EPYC).", "Our DFT code, r²SCAN single point with band energies, 3 runs (8 atoms, 147 k-points): from 9 s (bands at 3 k-points) to 18 s (bands at 70 k-points) on 4 vCPUs (AMD EPYC), summing to 37 s.", "Our DFT code, HSE06 single point with band energies, 2 runs (8 atoms, 75 k-points): 51 s (bands at 1 k-point) and 80 s (bands at 3 k-points) on 16 vCPUs (AMD EPYC).", "Our DFT code, HSE06 single point (8 atoms, 75 k-points): 19 s on 16 vCPUs (AMD EPYC).", "Our DFT code, r²SCAN single point with band energies (8 atoms, 147 k-points, bands at 4 k-points): 10 s on 4 vCPUs (Intel Xeon 6975P-C).", "Our DFT code, r²SCAN DFPT permittivity and Born charges with their ground state (8 atoms, 75 k-points): 32 min on 4 vCPUs (Intel Xeon Platinum 8124M).", "Our DFT code, r²SCAN DFPT Γ-point phonons with their ground state (8 atoms, 75 k-points): 54 min on 4 vCPUs (Intel Xeon 6975P-C).", "pydefect, finite-size charge corrections, 6 runs: 2 to 3 s each on 4 vCPUs (AMD EPYC), summing to 15 s.", "Its runs, timed or not, include those on the perfect crystal, and the semilocal search for the defect's structures."]}}